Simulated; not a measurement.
{"material": "amorphous Ti₀.₇Al₀.₃O₁.₁₃N₀.₄₈ on GaN", "family": "amorphous insulators on GaN and silicon carbide", "design": {"channel": "GaN", "host": "Ti", "guest": "Al", "share": 0.3, "nitrogen": 0.3}, "what": "one periodic stack of amorphous Ti₀.₇Al₀.₃O₁.₁₃N₀.₄₈ and GaN(0001), with two interfaces", "formula": "Al14Ga120Ti32H18N144O58", "method": "Quenched from the melt with the learned potential PET-MAD, and partly relaxed in r²SCAN with the channel's inner planes held. The barriers use this stack's line-up, HSE06 edges for the channel, and dielectric-dependent PBE0 edges for the vibrating glass. The channel is two mirrored halves, whose backs are capped with hydrogen and face each other across a gap.", "check_against_measurements": {"summary": "Barriers for holes were compared with 18 photoemission values from three groups, mostly of simple oxides on GaN. A change of insulator within one group's values was 0.63 eV off, against 1.03 eV for predicting no change, but among the metal oxides alone it was hardly better than predicting no change. Barriers for electrons failed the same check (1.6 eV off, no better than no change), and oxynitrides, the interface's own dipole and the other properties are unchecked.", "properties": {"barrier for holes": {"bar": "missed, with an error in a change of 0.63 eV, where 0.5 was allowed and predicting no change gives 1.03", "least_change_taken_as_resolved": "0.65 eV"}}, "failed": {"barrier for electrons": "an error in a change of 1.63 eV, against a bar of 0.50 and 1.60 for predicting no change"}}, "known_limit": "Against 12 measured cases on GaN and SiC, ten of this method's conduction edges were within about 0.8 eV, as often high as low. MgO's was about 3 eV too low, and that of an oxide of Al and Ti 1.5 eV too high. So a change in the barrier for electrons between insulators was no better than predicting none.", "caveats": ["By our own rule, a cell is partly crystallised if its cations' strongest Bragg peak is over half a perfect crystal's. Glassy ones have 0.15 to 0.4 of it, and some lie between.", "The hybrid's gaps of these glasses can miss those of real films by about 2 eV either way. Silica's is 9.9 eV against a measured 8.9 (Afanas'ev and Stesmans, 2000), and MgO's barriers on GaN are 2.3 eV for holes and 0.1 for electrons, against a measured 1.2 and 2.8 (Supardan and colleagues, 2019)."], "why_null": "On GaN, this method put the conduction edge about 3 eV too low for MgO, and 1.5 eV too high for an oxide of Al and Ti, so it gives no barrier for electrons for insulators like those.", "against_photoemission": "This very pair wasn't compared. In the check's TiO₂ on GaN, the insulator's conduction edge over the channel's valence edge is 0.53 eV above one group's measured value, and the barrier for holes is 0.34 eV above one group's measured value. Nitrogen moves the valence edge, and this design may miss by another amount.", "quench_ps": 13.8, "partly_crystallised": false, "strongest_bragg_peak_of_the_cations": 0.228, "barriers_ev": {"electrons": null, "holes": 0.08}, "r2scan_gap_at_one_k_point_ev": 1.643, "largest_force_left_ev_angstrom": 0.137, "structure_from_learned_potential": {"lattice_angstrom": [[9.567, 5.524, 0.0], [-9.567, 5.524, 0.0], [0.0, 0.0, 46.077]], "sites_fractional": [["Ga", 0.0054, 0.5025, 0.6097], ["Ga", 0.1718, 0.8371, 0.6066], ["Ga", 0.0027, 0.0033, 0.6071], ["Ga", 0.1732, 0.3364, 0.6109], ["Ga", 0.338, 0.6664, 0.6091], ["Ga", 0.341, 0.1692, 0.607], ["Ga", 0.5007, 0.4969, 0.6093], ["Ga", 0.667, 0.8366, 0.6071], ["Ga", 0.5006, 0.9974, 0.6108], ["Ga", 0.6715, 0.3365, 0.6089], ["Ga", 0.8342, 0.6699, 0.6087], ["Ga", 0.8403, 0.1731, 0.6096], ["N", 0.1725, 0.6689, 0.595], ["N", 0.3388, 0.002, 0.5944], ["N", 0.1721, 0.1689, 0.5954], ["N", 0.3367, 0.5001, 0.5949], ["N", 0.5011, 0.8342, 0.5944], ["N", 0.5054, 0.3354, 0.5941], ["N", 0.6656, 0.6667, 0.5954], ["N", 0.8353, 0.0041, 0.5946], ["N", 0.6682, 0.1665, 0.5968], ["N", 0.8373, 0.5031, 0.5953], ["N", 0.0029, 0.8366, 0.594], ["N", 0.0071, 0.3375, 0.5947], ["Ga", 0.1674, 0.6662, 0.5526], ["Ga", 0.3346, 0.0003, 0.5522], ["Ga", 0.1675, 0.1677, 0.5526], ["Ga", 0.3334, 0.4997, 0.5528], ["Ga", 0.4995, 0.8334, 0.5524], ["Ga", 0.5011, 0.3341, 0.5521], ["Ga", 0.6661, 0.6661, 0.5527], ["Ga", 0.8334, 0.001, 0.5523], ["Ga", 0.6666, 0.1662, 0.5534], ["Ga", 0.8342, 0.5003, 0.5528], ["Ga", 0.0002, 0.8336, 0.552], ["Ga", 0.0013, 0.3341, 0.5529], ["N", 0.0, 0.5, 0.5387], ["N", 0.1667, 0.8333, 0.5387], ["N", 0.0, 0.0, 0.5387], ["N", 0.1667, 0.3333, 0.5387], ["N", 0.3333, 0.6667, 0.5387], ["N", 0.3333, 0.1667, 0.5387], ["N", 0.5, 0.5, 0.5387], ["N", 0.6667, 0.8333, 0.5387], ["N", 0.5, 0.0, 0.5387], ["N", 0.6667, 0.3333, 0.5387], ["N", 0.8333, 0.6667, 0.5387], ["N", 0.8333, 0.1667, 0.5387], ["Ga", 0.0, 0.5, 0.4962], ["Ga", 0.1667, 0.8333, 0.4962], ["Ga", 0.0, 0.0, 0.4962], ["Ga", 0.1667, 0.3333, 0.4962], ["Ga", 0.3333, 0.6667, 0.4962], ["Ga", 0.3333, 0.1667, 0.4962], ["Ga", 0.5, 0.5, 0.4962], ["Ga", 0.6667, 0.8333, 0.4962], ["Ga", 0.5, 0.0, 0.4962], ["Ga", 0.6667, 0.3333, 0.4962], ["Ga", 0.8333, 0.6667, 0.4962], ["Ga", 0.8333, 0.1667, 0.4962], ["N", 0.1667, 0.6667, 0.4823], ["N", 0.3333, 1.0, 0.4823], ["N", 0.1667, 0.1667, 0.4823], ["N", 0.3333, 0.5, 0.4823], ["N", 0.5, 0.8333, 0.4823], ["N", 0.5, 0.3333, 0.4823], ["N", 0.6667, 0.6667, 0.4823], ["N", 0.8333, 1.0, 0.4823], ["N", 0.6667, 0.1667, 0.4823], ["N", 0.8333, 0.5, 0.4823], ["N", 0.0, 0.8333, 0.4823], ["N", 1.0, 0.3333, 0.4823], ["Ga", 0.1667, 0.6667, 0.4398], ["Ga", 0.3333, 1.0, 0.4398], ["Ga", 0.1667, 0.1667, 0.4398], ["Ga", 0.3333, 0.5, 0.4398], ["Ga", 0.5, 0.8333, 0.4398], ["Ga", 0.5, 0.3333, 0.4398], ["Ga", 0.6667, 0.6667, 0.4398], ["Ga", 0.8333, 1.0, 0.4398], ["Ga", 0.6667, 0.1667, 0.4398], ["Ga", 0.8333, 0.5, 0.4398], ["Ga", 0.0, 0.8333, 0.4398], ["Ga", 1.0, 0.3333, 0.4398], ["N", 0.0, 0.5, 0.4259], ["N", 0.1667, 0.8333, 0.4259], ["N", 0.0, 0.0, 0.4259], ["N", 0.1667, 0.3333, 0.4259], ["N", 0.3333, 0.6667, 0.4259], ["N", 0.3333, 0.1667, 0.4259], ["N", 0.5, 0.5, 0.4259], ["N", 0.6667, 0.8333, 0.4259], ["N", 0.5, 0.0, 0.4259], ["N", 0.6667, 0.3333, 0.4259], ["N", 0.8333, 0.6667, 0.4259], ["N", 0.8333, 0.1667, 0.4259], ["Ga", 0.0, 0.5, 0.3835], ["Ga", 0.1667, 0.8333, 0.3835], ["Ga", 0.0, 0.0, 0.3835], ["Ga", 0.1667, 0.3333, 0.3835], ["Ga", 0.3333, 0.6667, 0.3835], ["Ga", 0.3333, 0.1667, 0.3835], ["Ga", 0.5, 0.5, 0.3835], ["Ga", 0.6667, 0.8333, 0.3835], ["Ga", 0.5, 0.0, 0.3835], ["Ga", 0.6667, 0.3333, 0.3835], ["Ga", 0.8333, 0.6667, 0.3835], ["Ga", 0.8333, 0.1667, 0.3835], ["N", 0.1667, 0.6667, 0.3696], ["N", 0.3333, 1.0, 0.3696], ["N", 0.1667, 0.1667, 0.3696], ["N", 0.3333, 0.5, 0.3696], ["N", 0.5, 0.8333, 0.3696], ["N", 0.5, 0.3333, 0.3696], ["N", 0.6667, 0.6667, 0.3696], ["N", 0.8333, 1.0, 0.3696], ["N", 0.6667, 0.1667, 0.3696], ["N", 0.8333, 0.5, 0.3696], ["N", 0.0, 0.8333, 0.3696], ["N", 1.0, 0.3333, 0.3696], ["H", 0.3333, 1.0, 0.3474], ["H", 0.1667, 0.1667, 0.3474], ["H", 0.3333, 0.5, 0.3474], ["H", 0.5, 0.8333, 0.3474], ["H", 0.6667, 0.6667, 0.3474], ["H", 0.6667, 0.1667, 0.3474], ["H", 0.8333, 0.5, 0.3474], ["H", 0.0, 0.8333, 0.3474], ["H", 1.0, 0.3333, 0.3474], ["Ga", 0.9972, 0.5049, 0.9994], ["Ga", 0.1698, 0.8338, 0.0005], ["Ga", 0.0039, 0.0066, 0.0024], ["Ga", 0.1636, 0.3404, 0.9988], ["Ga", 0.3382, 0.671, 0.0014], ["Ga", 0.3338, 0.1746, 0.9982], ["Ga", 0.5007, 0.4997, 0.0], ["Ga", 0.6658, 0.8333, 0.0007], ["Ga", 0.5063, 0.0011, 0.0003], ["Ga", 0.6672, 0.3336, 0.9999], ["Ga", 0.831, 0.6694, 0.0011], ["Ga", 0.8352, 0.174, 0.9983], ["N", 0.1677, 0.6679, 0.0141], ["N", 0.3362, 0.005, 0.0112], ["N", 0.1694, 0.1743, 0.0141], ["N", 0.3344, 0.5017, 0.0132], ["N", 0.5019, 0.8355, 0.0154], ["N", 0.5001, 0.3333, 0.014], ["N", 0.6654, 0.6672, 0.015], ["N", 0.834, 0.0045, 0.0125], ["N", 0.6686, 0.1689, 0.0144], ["N", 0.8319, 0.5032, 0.0144], ["N", 0.0031, 0.8366, 0.0139], ["N", 0.9981, 0.339, 0.0142], ["Ga", 0.1664, 0.6661, 0.0565], ["Ga", 0.3343, 0.0014, 0.0555], ["Ga", 0.1681, 0.1686, 0.0563], ["Ga", 0.3335, 0.4998, 0.056], ["Ga", 0.5003, 0.8337, 0.057], ["Ga", 0.5002, 0.3332, 0.0561], ["Ga", 0.6663, 0.6663, 0.0568], ["Ga", 0.8329, 0.0011, 0.056], ["Ga", 0.6675, 0.1673, 0.0563], ["Ga", 0.8332, 0.4999, 0.0564], ["Ga", 0.0003, 0.8332, 0.0566], ["Ga", 0.9996, 0.3339, 0.0561], ["N", 0.0, 0.5, 0.0703], ["N", 0.1667, 0.8333, 0.0703], ["N", 0.0, 0.0, 0.0703], ["N", 0.1667, 0.3333, 0.0703], ["N", 0.3333, 0.6667, 0.0703], ["N", 0.3333, 0.1667, 0.0703], ["N", 0.5, 0.5, 0.0703], ["N", 0.6667, 0.8333, 0.0703], ["N", 0.5, 0.0, 0.0703], ["N", 0.6667, 0.3333, 0.0703], ["N", 0.8333, 0.6667, 0.0703], ["N", 0.8333, 0.1667, 0.0703], ["Ga", 0.0, 0.5, 0.1127], ["Ga", 0.1667, 0.8333, 0.1127], ["Ga", 0.0, 0.0, 0.1127], ["Ga", 0.1667, 0.3333, 0.1127], ["Ga", 0.3333, 0.6667, 0.1127], ["Ga", 0.3333, 0.1667, 0.1127], ["Ga", 0.5, 0.5, 0.1127], ["Ga", 0.6667, 0.8333, 0.1127], ["Ga", 0.5, 0.0, 0.1127], ["Ga", 0.6667, 0.3333, 0.1127], ["Ga", 0.8333, 0.6667, 0.1127], ["Ga", 0.8333, 0.1667, 0.1127], ["N", 0.1667, 0.6667, 0.1266], ["N", 0.3333, 1.0, 0.1266], ["N", 0.1667, 0.1667, 0.1266], ["N", 0.3333, 0.5, 0.1266], ["N", 0.5, 0.8333, 0.1266], ["N", 0.5, 0.3333, 0.1266], ["N", 0.6667, 0.6667, 0.1266], ["N", 0.8333, 1.0, 0.1266], ["N", 0.6667, 0.1667, 0.1266], ["N", 0.8333, 0.5, 0.1266], ["N", 0.0, 0.8333, 0.1266], ["N", 1.0, 0.3333, 0.1266], ["Ga", 0.1667, 0.6667, 0.1691], ["Ga", 0.3333, 1.0, 0.1691], ["Ga", 0.1667, 0.1667, 0.1691], ["Ga", 0.3333, 0.5, 0.1691], ["Ga", 0.5, 0.8333, 0.1691], ["Ga", 0.5, 0.3333, 0.1691], ["Ga", 0.6667, 0.6667, 0.1691], ["Ga", 0.8333, 1.0, 0.1691], ["Ga", 0.6667, 0.1667, 0.1691], ["Ga", 0.8333, 0.5, 0.1691], ["Ga", 0.0, 0.8333, 0.1691], ["Ga", 1.0, 0.3333, 0.1691], ["N", 0.0, 0.5, 0.183], ["N", 0.1667, 0.8333, 0.183], ["N", 0.0, 0.0, 0.183], ["N", 0.1667, 0.3333, 0.183], ["N", 0.3333, 0.6667, 0.183], ["N", 0.3333, 0.1667, 0.183], ["N", 0.5, 0.5, 0.183], ["N", 0.6667, 0.8333, 0.183], ["N", 0.5, 0.0, 0.183], ["N", 0.6667, 0.3333, 0.183], ["N", 0.8333, 0.6667, 0.183], ["N", 0.8333, 0.1667, 0.183], ["Ga", 0.0, 0.5, 0.2255], ["Ga", 0.1667, 0.8333, 0.2255], ["Ga", 0.0, 0.0, 0.2255], ["Ga", 0.1667, 0.3333, 0.2255], ["Ga", 0.3333, 0.6667, 0.2255], ["Ga", 0.3333, 0.1667, 0.2255], ["Ga", 0.5, 0.5, 0.2255], ["Ga", 0.6667, 0.8333, 0.2255], ["Ga", 0.5, 0.0, 0.2255], ["Ga", 0.6667, 0.3333, 0.2255], ["Ga", 0.8333, 0.6667, 0.2255], ["Ga", 0.8333, 0.1667, 0.2255], ["N", 0.1667, 0.6667, 0.2394], ["N", 0.3333, 1.0, 0.2394], ["N", 0.1667, 0.1667, 0.2394], ["N", 0.3333, 0.5, 0.2394], ["N", 0.5, 0.8333, 0.2394], ["N", 0.5, 0.3333, 0.2394], ["N", 0.6667, 0.6667, 0.2394], ["N", 0.8333, 1.0, 0.2394], ["N", 0.6667, 0.1667, 0.2394], ["N", 0.8333, 0.5, 0.2394], ["N", 0.0, 0.8333, 0.2394], ["N", 1.0, 0.3333, 0.2394], ["H", 0.3333, 1.0, 0.2615], ["H", 0.1667, 0.1667, 0.2615], ["H", 0.3333, 0.5, 0.2615], ["H", 0.5, 0.8333, 0.2615], ["H", 0.6667, 0.6667, 0.2615], ["H", 0.6667, 0.1667, 0.2615], ["H", 0.8333, 0.5, 0.2615], ["H", 0.0, 0.8333, 0.2615], ["H", 1.0, 0.3333, 0.2615], ["Ti", 0.0016, 0.6788, 0.662], ["O", 0.4442, 0.0884, 0.8676], ["Al", 0.1118, 0.155, 0.6705], ["O", 0.3444, 0.7044, 0.9617], ["N", 0.331, 0.8075, 0.9117], ["O", 0.6563, 0.3489, 0.6493], ["O", 0.7482, 0.1143, 0.7946], ["O", 0.9157, 0.5576, 0.8102], ["N", 0.1587, 0.8859, 0.802], ["Ti", 0.0372, 0.484, 0.7911], ["O", 0.5957, 0.9265, 0.704], ["O", 0.8637, 0.4164, 0.7626], ["O", 0.2488, 0.7984, 0.8528], ["Al", 0.1599, 0.1855, 0.9456], ["O", 0.9389, 0.3673, 0.7092], ["O", 0.5093, 0.1513, 0.9246], ["Al", 0.6662, 0.1536, 0.9403], ["Ti", 0.0139, 0.3571, 0.6679], ["Ti", 0.0412, 0.0071, 0.8878], ["O", 0.3284, 0.2148, 0.9576], ["O", 0.6718, 0.8549, 0.6482], ["Al", 0.1936, 0.6786, 0.9421], ["N", 0.4691, 0.339, 0.8402], ["O", 0.8294, 0.1817, 0.855], ["O", 0.9788, 0.8406, 0.9095], ["O", 0.3796, 0.6632, 0.6486], ["Ti", 0.5443, 0.4066, 0.7334], ["O", 0.5231, 0.493, 0.9599], ["N", 0.6597, 0.6443, 0.8625], ["Ti", 0.6238, 0.4688, 0.8764], ["O", 0.0819, 0.1491, 0.9106], ["O", 0.1664, 0.1035, 0.8549], ["O", 0.3723, 0.1642, 0.6474], ["O", 0.6148, 0.7296, 0.752], ["Ti", 0.5155, 0.3178, 0.6708], ["O", 0.4413, 0.4106, 0.7017], ["O", 0.6686, 0.1686, 0.7391], ["Ti", 0.5415, 0.7046, 0.8753], ["O", 0.9843, 0.0149, 0.6479], ["O", 0.6042, 0.2745, 0.7963], ["Al", 0.8895, 0.1559, 0.8188], ["O", 0.4547, 0.7554, 0.8048], ["Ti", 0.5129, 0.0251, 0.721], ["O", 0.1777, 0.7055, 0.7475], ["Ti", 0.589, 0.1023, 0.7843], ["Ti", 0.187, 0.6823, 0.71], ["O", 0.836, 0.205, 0.9579], ["O", 0.8571, 0.9586, 0.8754], ["N", 0.2381, 0.1875, 0.7959], ["N", 0.0177, 0.5207, 0.6511], ["Ti", 0.196, 0.3454, 0.786], ["Ti", 0.305, 0.9983, 0.673], ["Ti", 0.4289, 0.8418, 0.8337], ["Al", 0.5124, 0.8303, 0.6677], ["Al", 0.8145, 0.5064, 0.9448], ["O", 0.4251, 0.2524, 0.7528], ["Ti", 0.2378, 0.8774, 0.7656], ["N", 0.7043, 0.7252, 0.8052], ["O", 0.3276, 0.8569, 0.6979], ["O", 0.043, 0.216, 0.6975], ["Al", 0.6493, 0.649, 0.9409], ["O", 0.4777, 0.4535, 0.6493], ["N", 0.9945, 0.5221, 0.9573], ["Al", 0.7897, 0.34, 0.7277], ["N", 0.8323, 0.855, 0.7043], ["N", 0.6742, 0.3326, 0.9586], ["O", 0.5181, 0.6836, 0.6913], ["Al", 0.7397, 0.0269, 0.8782], ["O", 0.1687, 0.2572, 0.7474], ["N", 0.1294, 0.3244, 0.9585], ["O", 0.0409, 0.0118, 0.9618], ["N", 0.8513, 0.7035, 0.6494], ["Al", 0.2398, 0.1493, 0.7553], ["Ti", 0.0004, 0.8504, 0.7214], ["Ti", 0.0059, 0.3692, 0.9398], ["O", 0.1681, 0.8431, 0.6473], ["O", 0.3556, 0.6337, 0.8624], ["Ti", 0.0901, 0.7353, 0.8266], ["O", 0.875, 0.2184, 0.6486], ["Ti", 0.8794, 0.3713, 0.8701], ["N", 0.0405, 0.3348, 0.8098], ["O", 0.1373, 0.456, 0.7609], ["N", 0.3905, 0.4685, 0.7901], ["Ti", 0.757, 0.449, 0.7884], ["O", 0.743, 0.4081, 0.8628], ["N", 0.8311, 0.6801, 0.9591], ["O", 0.2371, 0.033, 0.9015], ["O", 0.4449, 0.3284, 0.897], ["O", 0.4616, 0.1332, 0.6953], ["N", 0.5536, 0.7091, 0.9143], ["Ti", 0.3672, 0.5166, 0.6751], ["O", 0.1724, 0.6451, 0.8058], ["Ti", 0.8288, 0.8498, 0.6643], ["N", 0.2165, 0.5128, 0.7], ["Ti", 0.3637, 0.1989, 0.8666], ["O", 0.1751, 0.044, 0.6855], ["Ti", 0.0023, 0.8373, 0.9469], ["O", 0.1539, 0.5377, 0.9153], ["N", 0.1709, 0.9723, 0.7426], ["Ti", 0.098, 0.0177, 0.8185], ["Ti", 0.2229, 0.6509, 0.8821], ["O", 0.1523, 0.8108, 0.9584], ["N", 0.0334, 0.7123, 0.7012], ["O", 0.6396, 0.7935, 0.9617], ["O", 0.8682, 0.3285, 0.9079], ["Al", 0.7518, 0.7067, 0.7687], ["Ti", 0.3789, 0.0018, 0.9026], ["O", 0.9125, 0.7648, 0.7537], ["Ti", 0.5116, 0.8312, 0.936], ["N", 0.1806, 0.336, 0.6523], ["Al", 0.647, 0.8018, 0.7164], ["O", 0.4793, 0.0004, 0.8156], ["O", 0.5957, 0.8866, 0.8577], ["Ti", 0.8094, 0.8173, 0.8374], ["O", 0.5548, 0.9955, 0.9619], ["N", 0.6619, 0.5116, 0.7658], ["O", 0.976, 0.8167, 0.8428], ["N", 0.6852, 0.507, 0.9166], ["N", 0.9279, 0.0092, 0.8172], ["O", 0.6705, 0.3869, 0.711], ["Al", 0.5237, 0.6596, 0.79], ["O", 0.655, 0.0221, 0.9116], ["Ti", 0.5234, 0.3367, 0.9369], ["Ti", 0.4384, 0.3269, 0.8007], ["Ti", 0.1023, 0.3616, 0.7243], ["O", 0.4705, 0.9531, 0.6498], ["O", 0.0411, 0.5393, 0.8646], ["N", 0.4355, 0.9693, 0.7574]]}, "structure_after_r2scan": {"lattice_angstrom": [[9.567, 5.524, 0.0], [-9.567, 5.524, 0.0], [0.0, 0.0, 46.077]], "sites_fractional": [["Ga", 0.0026, 0.5014, 0.6096], ["Ga", 0.1691, 0.8353, 0.6071], ["Ga", 0.9997, 0.001, 0.6079], ["Ga", 0.1706, 0.3352, 0.6111], ["Ga", 0.3355, 0.6645, 0.6092], ["Ga", 0.3392, 0.1673, 0.6068], ["Ga", 0.4982, 0.4953, 0.6095], ["Ga", 0.665, 0.8344, 0.6073], ["Ga", 0.498, 0.9947, 0.6112], ["Ga", 0.669, 0.3348, 0.6086], ["Ga", 0.8315, 0.6687, 0.6088], ["Ga", 0.8367, 0.1711, 0.6092], ["N", 0.1705, 0.6681, 0.5952], ["N", 0.3364, 0.9994, 0.5945], ["N", 0.1694, 0.1668, 0.5958], ["N", 0.3347, 0.4985, 0.595], ["N", 0.4993, 0.8321, 0.5945], ["N", 0.5033, 0.3343, 0.5939], ["N", 0.6635, 0.6651, 0.5954], ["N", 0.8334, 0.0022, 0.5948], ["N", 0.6651, 0.1645, 0.5965], ["N", 0.835, 0.5023, 0.5952], ["N", 0.0008, 0.8353, 0.5943], ["N", 0.0047, 0.3362, 0.5948], ["Ga", 0.1673, 0.6663, 0.5528], ["Ga", 0.3343, 0.9998, 0.5524], ["Ga", 0.167, 0.1674, 0.5529], ["Ga", 0.3333, 0.4995, 0.5529], ["Ga", 0.4994, 0.8333, 0.5525], ["Ga", 0.5009, 0.3341, 0.5521], ["Ga", 0.6658, 0.6659, 0.5527], ["Ga", 0.8333, 0.0008, 0.5525], ["Ga", 0.666, 0.1658, 0.5534], ["Ga", 0.8338, 0.5003, 0.5528], ["Ga", 0.0, 0.8336, 0.5523], ["Ga", 0.0012, 0.3341, 0.5529], ["N", 0.0, 0.5, 0.5387], ["N", 0.1667, 0.8333, 0.5387], ["N", 0.0, 0.0, 0.5387], ["N", 0.1667, 0.3333, 0.5387], ["N", 0.3333, 0.6667, 0.5387], ["N", 0.3333, 0.1667, 0.5387], ["N", 0.5, 0.5, 0.5387], ["N", 0.6667, 0.8333, 0.5387], ["N", 0.5, 0.0, 0.5387], ["N", 0.6667, 0.3333, 0.5387], ["N", 0.8333, 0.6667, 0.5387], ["N", 0.8333, 0.1667, 0.5387], ["Ga", 0.0, 0.5, 0.4962], ["Ga", 0.1667, 0.8333, 0.4962], ["Ga", 0.0, 0.0, 0.4962], ["Ga", 0.1667, 0.3333, 0.4962], ["Ga", 0.3333, 0.6667, 0.4962], ["Ga", 0.3333, 0.1667, 0.4962], ["Ga", 0.5, 0.5, 0.4962], ["Ga", 0.6667, 0.8333, 0.4962], ["Ga", 0.5, 0.0, 0.4962], ["Ga", 0.6667, 0.3333, 0.4962], ["Ga", 0.8333, 0.6667, 0.4962], ["Ga", 0.8333, 0.1667, 0.4962], ["N", 0.1667, 0.6667, 0.4823], ["N", 0.3333, 1.0, 0.4823], ["N", 0.1667, 0.1667, 0.4823], ["N", 0.3333, 0.5, 0.4823], ["N", 0.5, 0.8333, 0.4823], ["N", 0.5, 0.3333, 0.4823], ["N", 0.6667, 0.6667, 0.4823], ["N", 0.8333, 1.0, 0.4823], ["N", 0.6667, 0.1667, 0.4823], ["N", 0.8333, 0.5, 0.4823], ["N", 0.0, 0.8333, 0.4823], ["N", 1.0, 0.3333, 0.4823], ["Ga", 0.1667, 0.6667, 0.4398], ["Ga", 0.3333, 1.0, 0.4398], ["Ga", 0.1667, 0.1667, 0.4398], ["Ga", 0.3333, 0.5, 0.4398], ["Ga", 0.5, 0.8333, 0.4398], ["Ga", 0.5, 0.3333, 0.4398], ["Ga", 0.6667, 0.6667, 0.4398], ["Ga", 0.8333, 1.0, 0.4398], ["Ga", 0.6667, 0.1667, 0.4398], ["Ga", 0.8333, 0.5, 0.4398], ["Ga", 0.0, 0.8333, 0.4398], ["Ga", 1.0, 0.3333, 0.4398], ["N", 0.0, 0.5, 0.4259], ["N", 0.1667, 0.8333, 0.4259], ["N", 0.0, 0.0, 0.4259], ["N", 0.1667, 0.3333, 0.4259], ["N", 0.3333, 0.6667, 0.4259], ["N", 0.3333, 0.1667, 0.4259], ["N", 0.5, 0.5, 0.4259], ["N", 0.6667, 0.8333, 0.4259], ["N", 0.5, 0.0, 0.4259], ["N", 0.6667, 0.3333, 0.4259], ["N", 0.8333, 0.6667, 0.4259], ["N", 0.8333, 0.1667, 0.4259], ["Ga", 0.0, 0.5, 0.3835], ["Ga", 0.1667, 0.8333, 0.3835], ["Ga", 0.0, 0.0, 0.3835], ["Ga", 0.1667, 0.3333, 0.3835], ["Ga", 0.3333, 0.6667, 0.3835], ["Ga", 0.3333, 0.1667, 0.3835], ["Ga", 0.5, 0.5, 0.3835], ["Ga", 0.6667, 0.8333, 0.3835], ["Ga", 0.5, 0.0, 0.3835], ["Ga", 0.6667, 0.3333, 0.3835], ["Ga", 0.8333, 0.6667, 0.3835], ["Ga", 0.8333, 0.1667, 0.3835], ["N", 0.1667, 0.6667, 0.3696], ["N", 0.3333, 1.0, 0.3696], ["N", 0.1667, 0.1667, 0.3696], ["N", 0.3333, 0.5, 0.3696], ["N", 0.5, 0.8333, 0.3696], ["N", 0.5, 0.3333, 0.3696], ["N", 0.6667, 0.6667, 0.3696], ["N", 0.8333, 1.0, 0.3696], ["N", 0.6667, 0.1667, 0.3696], ["N", 0.8333, 0.5, 0.3696], ["N", 0.0, 0.8333, 0.3696], ["N", 1.0, 0.3333, 0.3696], ["H", 0.3333, 1.0, 0.3474], ["H", 0.1667, 0.1667, 0.3474], ["H", 0.3333, 0.5, 0.3474], ["H", 0.5, 0.8333, 0.3474], ["H", 0.6667, 0.6667, 0.3474], ["H", 0.6667, 0.1667, 0.3474], ["H", 0.8333, 0.5, 0.3474], ["H", 0.0, 0.8333, 0.3474], ["H", 1.0, 0.3333, 0.3474], ["Ga", 0.9945, 0.501, 0.9994], ["Ga", 0.1674, 0.8301, 0.0003], ["Ga", 0.0017, 0.003, 0.0022], ["Ga", 0.1611, 0.3364, 0.9984], ["Ga", 0.3357, 0.6678, 0.0012], ["Ga", 0.3316, 0.1714, 0.9981], ["Ga", 0.4987, 0.4965, 0.9998], ["Ga", 0.6627, 0.8295, 0.0008], ["Ga", 0.5038, 0.9976, 0.0004], ["Ga", 0.6638, 0.3294, 1.0], ["Ga", 0.8284, 0.6659, 0.001], ["Ga", 0.8327, 0.1706, 0.9986], ["N", 0.1656, 0.665, 0.0141], ["N", 0.3337, 0.0019, 0.0113], ["N", 0.1673, 0.1708, 0.014], ["N", 0.3323, 0.4985, 0.013], ["N", 0.4995, 0.8322, 0.0155], ["N", 0.4975, 0.3302, 0.014], ["N", 0.6632, 0.664, 0.015], ["N", 0.8321, 0.0012, 0.0125], ["N", 0.6665, 0.1657, 0.0146], ["N", 0.8293, 0.4998, 0.0144], ["N", 0.0012, 0.8335, 0.0138], ["N", 0.9965, 0.3357, 0.0142], ["Ga", 0.1661, 0.6658, 0.0564], ["Ga", 0.3338, 0.001, 0.0554], ["Ga", 0.1678, 0.1684, 0.0562], ["Ga", 0.3331, 0.4993, 0.0558], ["Ga", 0.5, 0.8332, 0.057], ["Ga", 0.4999, 0.3329, 0.0561], ["Ga", 0.666, 0.6659, 0.0567], ["Ga", 0.8326, 0.0008, 0.0559], ["Ga", 0.6672, 0.167, 0.0563], ["Ga", 0.8328, 0.4996, 0.0563], ["Ga", 0.0001, 0.8329, 0.0565], ["Ga", 0.9995, 0.3337, 0.056], ["N", 0.0, 0.5, 0.0703], ["N", 0.1667, 0.8333, 0.0703], ["N", 0.0, 0.0, 0.0703], ["N", 0.1667, 0.3333, 0.0703], ["N", 0.3333, 0.6667, 0.0703], ["N", 0.3333, 0.1667, 0.0703], ["N", 0.5, 0.5, 0.0703], ["N", 0.6667, 0.8333, 0.0703], ["N", 0.5, 0.0, 0.0703], ["N", 0.6667, 0.3333, 0.0703], ["N", 0.8333, 0.6667, 0.0703], ["N", 0.8333, 0.1667, 0.0703], ["Ga", 0.0, 0.5, 0.1127], ["Ga", 0.1667, 0.8333, 0.1127], ["Ga", 0.0, 0.0, 0.1127], ["Ga", 0.1667, 0.3333, 0.1127], ["Ga", 0.3333, 0.6667, 0.1127], ["Ga", 0.3333, 0.1667, 0.1127], ["Ga", 0.5, 0.5, 0.1127], ["Ga", 0.6667, 0.8333, 0.1127], ["Ga", 0.5, 0.0, 0.1127], ["Ga", 0.6667, 0.3333, 0.1127], ["Ga", 0.8333, 0.6667, 0.1127], ["Ga", 0.8333, 0.1667, 0.1127], ["N", 0.1667, 0.6667, 0.1266], ["N", 0.3333, 1.0, 0.1266], ["N", 0.1667, 0.1667, 0.1266], ["N", 0.3333, 0.5, 0.1266], ["N", 0.5, 0.8333, 0.1266], ["N", 0.5, 0.3333, 0.1266], ["N", 0.6667, 0.6667, 0.1266], ["N", 0.8333, 1.0, 0.1266], ["N", 0.6667, 0.1667, 0.1266], ["N", 0.8333, 0.5, 0.1266], ["N", 0.0, 0.8333, 0.1266], ["N", 1.0, 0.3333, 0.1266], ["Ga", 0.1667, 0.6667, 0.1691], ["Ga", 0.3333, 1.0, 0.1691], ["Ga", 0.1667, 0.1667, 0.1691], ["Ga", 0.3333, 0.5, 0.1691], ["Ga", 0.5, 0.8333, 0.1691], ["Ga", 0.5, 0.3333, 0.1691], ["Ga", 0.6667, 0.6667, 0.1691], ["Ga", 0.8333, 1.0, 0.1691], ["Ga", 0.6667, 0.1667, 0.1691], ["Ga", 0.8333, 0.5, 0.1691], ["Ga", 0.0, 0.8333, 0.1691], ["Ga", 1.0, 0.3333, 0.1691], ["N", 0.0, 0.5, 0.183], ["N", 0.1667, 0.8333, 0.183], ["N", 0.0, 0.0, 0.183], ["N", 0.1667, 0.3333, 0.183], ["N", 0.3333, 0.6667, 0.183], ["N", 0.3333, 0.1667, 0.183], ["N", 0.5, 0.5, 0.183], ["N", 0.6667, 0.8333, 0.183], ["N", 0.5, 0.0, 0.183], ["N", 0.6667, 0.3333, 0.183], ["N", 0.8333, 0.6667, 0.183], ["N", 0.8333, 0.1667, 0.183], ["Ga", 0.0, 0.5, 0.2255], ["Ga", 0.1667, 0.8333, 0.2255], ["Ga", 0.0, 0.0, 0.2255], ["Ga", 0.1667, 0.3333, 0.2255], ["Ga", 0.3333, 0.6667, 0.2255], ["Ga", 0.3333, 0.1667, 0.2255], ["Ga", 0.5, 0.5, 0.2255], ["Ga", 0.6667, 0.8333, 0.2255], ["Ga", 0.5, 0.0, 0.2255], ["Ga", 0.6667, 0.3333, 0.2255], ["Ga", 0.8333, 0.6667, 0.2255], ["Ga", 0.8333, 0.1667, 0.2255], ["N", 0.1667, 0.6667, 0.2394], ["N", 0.3333, 1.0, 0.2394], ["N", 0.1667, 0.1667, 0.2394], ["N", 0.3333, 0.5, 0.2394], ["N", 0.5, 0.8333, 0.2394], ["N", 0.5, 0.3333, 0.2394], ["N", 0.6667, 0.6667, 0.2394], ["N", 0.8333, 1.0, 0.2394], ["N", 0.6667, 0.1667, 0.2394], ["N", 0.8333, 0.5, 0.2394], ["N", 0.0, 0.8333, 0.2394], ["N", 1.0, 0.3333, 0.2394], ["H", 0.3333, 1.0, 0.2615], ["H", 0.1667, 0.1667, 0.2615], ["H", 0.3333, 0.5, 0.2615], ["H", 0.5, 0.8333, 0.2615], ["H", 0.6667, 0.6667, 0.2615], ["H", 0.6667, 0.1667, 0.2615], ["H", 0.8333, 0.5, 0.2615], ["H", 0.0, 0.8333, 0.2615], ["H", 1.0, 0.3333, 0.2615], ["Ti", 0.9947, 0.6755, 0.6625], ["O", 0.4341, 0.055, 0.8664], ["Al", 0.1039, 0.1544, 0.6706], ["O", 0.3392, 0.6951, 0.9616], ["N", 0.3266, 0.7951, 0.9111], ["O", 0.6558, 0.3472, 0.6487], ["O", 0.7285, 0.0942, 0.7943], ["O", 0.8891, 0.5356, 0.8105], ["N", 0.1485, 0.8702, 0.8027], ["Ti", 0.0034, 0.461, 0.7906], ["O", 0.5851, 0.9188, 0.7033], ["O", 0.8433, 0.4186, 0.7597], ["O", 0.2405, 0.7779, 0.8517], ["Al", 0.1554, 0.1761, 0.945], ["O", 0.9223, 0.3606, 0.7074], ["O", 0.5114, 0.1465, 0.9233], ["Al", 0.662, 0.1443, 0.9405], ["Ti", 0.9999, 0.3519, 0.6677], ["Ti", 0.0358, 0.9941, 0.887], ["O", 0.324, 0.2059, 0.9574], ["O", 0.666, 0.8462, 0.6484], ["Al", 0.1904, 0.6711, 0.9416], ["N", 0.4533, 0.3123, 0.8372], ["O", 0.8155, 0.1626, 0.8553], ["O", 0.9731, 0.8284, 0.9091], ["O", 0.3701, 0.6578, 0.6488], ["Ti", 0.5153, 0.3867, 0.7322], ["O", 0.5196, 0.4854, 0.9601], ["N", 0.6427, 0.6286, 0.8633], ["Ti", 0.616, 0.4571, 0.8769], ["O", 0.0803, 0.137, 0.9098], ["O", 0.1599, 0.0795, 0.8538], ["O", 0.3734, 0.1625, 0.6466], ["O", 0.5895, 0.7319, 0.7535], ["Ti", 0.5137, 0.3187, 0.6696], ["O", 0.4151, 0.3975, 0.7012], ["O", 0.6574, 0.1643, 0.7379], ["Ti", 0.5244, 0.6908, 0.8752], ["O", 0.9767, 0.0098, 0.6488], ["O", 0.5997, 0.276, 0.793], ["Al", 0.8691, 0.1356, 0.8187], ["O", 0.4329, 0.7571, 0.8104], ["Ti", 0.5013, 0.0182, 0.7194], ["O", 0.1731, 0.7005, 0.7482], ["Ti", 0.5811, 0.1013, 0.7815], ["Ti", 0.1786, 0.6785, 0.7107], ["O", 0.831, 0.1985, 0.9585], ["O", 0.8482, 0.9424, 0.8759], ["N", 0.2147, 0.1774, 0.7947], ["N", 0.0105, 0.5185, 0.651], ["Ti", 0.1708, 0.3328, 0.786], ["Ti", 0.2974, 0.9992, 0.6729], ["Ti", 0.4277, 0.8745, 0.8359], ["Al", 0.5053, 0.8216, 0.6673], ["Al", 0.8085, 0.4982, 0.945], ["O", 0.3981, 0.2338, 0.7528], ["Ti", 0.2266, 0.8719, 0.7655], ["N", 0.675, 0.7088, 0.8064], ["O", 0.3142, 0.855, 0.6982], ["O", 0.025, 0.2083, 0.6965], ["Al", 0.6446, 0.6413, 0.9409], ["O", 0.4766, 0.4525, 0.6494], ["N", 0.9884, 0.5133, 0.9576], ["Al", 0.7727, 0.3352, 0.7255], ["N", 0.816, 0.8376, 0.7061], ["N", 0.6683, 0.3238, 0.9588], ["O", 0.5052, 0.675, 0.6916], ["Al", 0.732, 0.0114, 0.8793], ["O", 0.1514, 0.2494, 0.7462], ["N", 0.123, 0.3137, 0.9582], ["O", 0.0367, 0.0039, 0.9617], ["N", 0.846, 0.7024, 0.6497], ["Al", 0.2124, 0.1345, 0.7543], ["Ti", 0.9659, 0.8149, 0.7253], ["Ti", 0.0005, 0.3609, 0.9397], ["O", 0.1594, 0.8399, 0.6479], ["O", 0.3337, 0.5864, 0.8671], ["Ti", 0.075, 0.7134, 0.8263], ["O", 0.8646, 0.2128, 0.6481], ["Ti", 0.8697, 0.3549, 0.8698], ["N", 0.0139, 0.3157, 0.8094], ["O", 0.104, 0.4358, 0.7603], ["N", 0.3621, 0.4612, 0.7926], ["Ti", 0.7377, 0.4521, 0.7855], ["O", 0.7317, 0.3907, 0.864], ["N", 0.8273, 0.6731, 0.9591], ["O", 0.2325, 0.0183, 0.9011], ["O", 0.4418, 0.3106, 0.895], ["O", 0.4537, 0.1298, 0.6952], ["N", 0.5518, 0.7021, 0.9144], ["Ti", 0.3512, 0.507, 0.6755], ["O", 0.1434, 0.6187, 0.8045], ["Ti", 0.8211, 0.8447, 0.6656], ["N", 0.2045, 0.5081, 0.7006], ["Ti", 0.3593, 0.1784, 0.8643], ["O", 0.1786, 0.0551, 0.6851], ["Ti", 0.9977, 0.8296, 0.9465], ["O", 0.1427, 0.5273, 0.9158], ["N", 0.1357, 0.9521, 0.7441], ["Ti", 0.0867, 0.0053, 0.8166], ["Ti", 0.2131, 0.6317, 0.8815], ["O", 0.1461, 0.8016, 0.9584], ["N", 0.0176, 0.6976, 0.7021], ["O", 0.6353, 0.7858, 0.9621], ["O", 0.863, 0.3133, 0.9076], ["Al", 0.7125, 0.6903, 0.769], ["Ti", 0.3751, 0.9889, 0.9034], ["O", 0.8736, 0.7211, 0.7568], ["Ti", 0.5099, 0.8219, 0.9361], ["N", 0.1742, 0.3346, 0.6525], ["Al", 0.6283, 0.7924, 0.7173], ["O", 0.4598, 0.0124, 0.8121], ["O", 0.5815, 0.8779, 0.8596], ["Ti", 0.7953, 0.8003, 0.8369], ["O", 0.5469, 0.9888, 0.9622], ["N", 0.6133, 0.494, 0.765], ["O", 0.9527, 0.787, 0.8411], ["N", 0.6772, 0.4975, 0.9169], ["N", 0.9138, 0.9921, 0.8179], ["O", 0.6524, 0.3821, 0.7094], ["Al", 0.4924, 0.6555, 0.7938], ["O", 0.6517, 0.0095, 0.913], ["Ti", 0.5189, 0.3265, 0.9362], ["Ti", 0.4202, 0.3223, 0.7981], ["Ti", 0.085, 0.3517, 0.7237], ["O", 0.466, 0.9465, 0.6499], ["O", 0.0294, 0.524, 0.8642], ["N", 0.4225, 0.967, 0.7558]]}, "definitions": "The barrier for holes is the channel's valence edge less the insulator's, and that for electrons is the insulator's conduction edge less the channel's. By our own rule, the glass's valence edge passes over one filled level for every 20 anions, which in oxides usually puts it 0.2 to 0.7 eV under the highest, and with nitrogen can put it further. Its conduction edge passes over up to as many empty levels that are spread over fewer than ten atoms.", "run_times": ["r²SCAN and HSE06 on the channel's crystal (4 atoms): 11 s on 16 vCPUs (Intel Xeon).", "melt, quench and vibrations of the glass with PET-MAD, 6 runs (112 atoms): 1,492 to 2,085 s each on 4 vCPUs (AMD EPYC, Intel Xeon).", "r²SCAN relaxation of the glass in the DFT code, 6 runs (112 atoms): 224 to 932 s each on 16 vCPUs (Intel Xeon).", "levels of the glass in the DFT code, once with HSE06 and twice with dielectric-dependent PBE0, 6 runs (112 atoms): 419 to 773 s each on 16 vCPUs (Intel Xeon).", "melt and quench of the insulator on the channel with PET-MAD, 10 runs (296 atoms): 1,299 to 1,741 s each on 16 vCPUs (AMD EPYC).", "r²SCAN relaxation of the stack in the DFT code, 10 runs (386 atoms): 446 to 1,219 s each on 16 vCPUs (Intel Xeon)."]}